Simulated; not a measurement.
{"formula": "Nb14MoSn", "space_group": "P4/mmm", "property": "relaxed structure and formation energy", "method": {"name": "r²SCAN", "program": "dft", "known_error": "On alloys and other crystals with few anions or none in our tests, it missed measured formation enthalpies by 0.05 eV per atom and volumes by 1.5% on average. Its competing phases and elements may have used any of our builds. Put on one zero, their energies agreed within 0.13 meV per atom in nine of ten, but about one magnetic run in fifty ended in another state."}, "notes": ["A learned potential took the relaxation's first steps, and DFT finished it. No distortion of lower symmetry was looked for, except any that an order of spins or orbitals brings, so the crystal may be unstable against one.", "The values with spin–orbit coupling rest on a further run, with no atom moved. All the others leave it out.", "The hull is built from a list of measured and predicted phases of these elements, in the same method. Most of those were relaxed by a learned potential and then loosely by DFT, which in a few left the potential's cell as it was.", "In our tests the cohesive energies of 22 transition metals missed by 0.4 eV per atom on average, and a compound carries its elements' errors in proportion.", "The states at the Fermi level are averaged over about 0.1 eV.", "A label such as Nb1 counts that element's sites, in the structure's order.", "The formation energy is relative to bcc Nb, bcc Mo and grey Sn.", "Our list of phases has no other structure of this formula, so none was compared.", "r²SCAN puts grey tin, the reference for Sn, about 0.1 eV per atom too far below white tin, the metal (against the real difference in Mehl et al., arXiv:2010.07168). So a metal's formation energy can be about 0.1 eV too high for each Sn atom, as our fit to measured intermetallics also finds, with a wide scatter. That changes its energy above the hull only where elemental Sn is a competing phase."], "structure": {"cell": {"a": 6.618, "c": 6.606}, "sites": [["Nb", "1a", 0, 0, 0], ["Nb", "1c", 0.5, 0.5, 0], ["Nb", "2e", 0, 0.5, 0.5], ["Nb", "2f", 0, 0.5, 0], ["Nb", "8r", 0.2423, 0.2423, 0.2488], ["Mo", "1b", 0, 0, 0.5], ["Sn", "1d", 0.5, 0.5, 0.5]], "relaxed_in": "r²SCAN", "before_relaxation": {"source": "a calculated one from the Alexandria database", "space_group": "P4/mmm", "cell": {"a": 6.638, "c": 6.643}, "sites": [["Nb", "1a", 0, 0, 0], ["Nb", "1c", 0.5, 0.5, 0], ["Nb", "2e", 0, 0.5, 0.5], ["Nb", "2f", 0, 0.5, 0], ["Nb", "8r", 0.2427, 0.2427, 0.249], ["Mo", "1b", 0, 0, 0.5], ["Sn", "1d", 0.5, 0.5, 0.5]]}}, "values": {"formation_energy_eV_per_atom": -0.043, "energy_above_hull_meV_per_atom": 34, "cohesive_energy_eV_per_atom": 6.23, "band_gap_eV": 0.0, "states_at_fermi_level_per_eV_per_atom": 1.12, "unenhanced_sommerfeld_coefficient_mJ_per_K2_per_mol_of_atoms": 2.65, "density_g_per_cm3": 8.7, "volume_Å3_per_atom": 18.08, "magnetic_order": "none", "formation_energy_with_spin_orbit_eV_per_atom": -0.043, "band_gap_with_spin_orbit_eV": 0.0, "states_at_fermi_level_with_spin_orbit_per_eV_per_atom": 1.12, "dimensions_of_bonding": 3, "is_polar": false, "nearest_neighbours_Å": {"Nb–Nb": 2.8, "Nb–Mo": 2.81, "Nb–Sn": 2.93}, "neighbours": {"Nb1": "12 Nb (8 at 2.80 and 4 at 3.31 Å) and 2 Mo at 3.30 Å", "Nb2": "12 Nb (8 at 2.92 and 4 at 3.31 Å) and 2 Sn at 3.30 Å", "Nb3": "10 Nb (8 at 2.87 and 2 at 3.30 Å), 2 Mo at 3.31 Å and 2 Sn at 3.31 Å", "Nb4": "14 Nb (8 at 2.86, 2 at 3.30 and 4 at 3.31 Å)", "Nb5": "12 Nb at 2.80 to 3.41 Å, 1 Mo at 2.81 Å and 1 Sn at 2.93 Å", "Mo": "14 Nb (8 at 2.81, 2 at 3.30 and 4 at 3.31 Å)", "Sn": "14 Nb (8 at 2.93, 2 at 3.30 and 4 at 3.31 Å)"}, "lowest_mixture_of_other_formulas": [{"formula": "Nb", "share_of_atoms": 0.542}, {"formula": "Nb12MoSn3", "space_group": "Pmmm", "share_of_atoms": 0.333, "formation_energy_eV_per_atom": -0.193, "structure_is_from": "Alexandria"}, {"formula": "Nb2Mo", "space_group": "I4/mmm", "share_of_atoms": 0.125, "formation_energy_eV_per_atom": -0.1, "structure_is_from": "Alexandria"}], "energy_above_that_mixture_meV_per_atom": 34}, "notes_on_the_results": {"notes": ["No lower state came from starting with parallel or opposed spins."]}, "run_times": {"relaxation_and_ground_state": ["The learned potential PET-MAD, first guess at the structure, which DFT may not use (16 atoms): 11 s on 4 vCPUs (Intel Xeon).", "r²SCAN single point, 13 runs (16 atoms): from 10 s (108 k-points, light settings) to 46 s (108 k-points, spin-polarised, light settings) on 4 vCPUs, summing to 5.2 min.", "r²SCAN single point (16 atoms, 686 k-points): 15 s on 16 vCPUs (AMD EPYC).", "r²SCAN relaxation, 2 runs (16 atoms): 8 s (128 k-points, 5 steps) and 16 s (686 k-points, 4 steps) on 16 vCPUs (AMD EPYC).", "r²SCAN single point with band energies (16 atoms, 150 k-points, bands at 98 k-points): 10 s on 16 vCPUs (AMD EPYC).", "r²SCAN single point with density of states (16 atoms, 54 k-points, 432-point k-mesh for the density of states): 8 s on 16 vCPUs (AMD EPYC).", "r²SCAN+SOC single point with density of states (16 atoms, 54 k-points, 432-point k-mesh for the density of states): 20 s on 16 vCPUs (AMD EPYC).", "Together these used 42 vCPU-minutes."]}}